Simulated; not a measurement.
{"series": "H₂O splitting across Mg–O in amorphous films", "what_changes": "the film", "about": "These values are gathered from the members' own records, and the series may have further members that aren't given here. A pair of members is compared in the methods that have both. The methods disagree on it if two put it in opposite orders, each by more than any stated margin, and it's otherwise too close to tell if one is within that margin. Signs are counted likewise. A percentage is null where the mean size is within the margin. Agreement between methods doesn't show that they're right.", "quantities": [{"quantity": "the lowest top over the free gas, in eV", "methods_and_checks": ["Plane-wave PAW DFT in VASP 6.6.1, at Γ, in periodic amorphous cells with no surface, which a learned potential quenched or annealed and DFT relaxed. The learned potential PET-MAD searched the bonds, and r²SCAN+rVV10 repeated a few. The other methods are single points at its structures. A molecule H–Y splits across a bond M–X, to give M–Y and X–H. It reacts, with no second one to help it, and energies have no zero-point term. A top is a path's highest saddle, and its barrier counts from the lowest minimum found before it, inside the film. A lowest value is among the few bonds that DFT repeated, and a typical one is a mean over about three near the potential's median. Energies over the free gas include the strain of making room in a cell of fixed volume, which a surface would spare, and which can outweigh the bonds' own energies in a dense film or for a large molecule. At a metal, Y usually ends among several cations, of which M is only one and needn't be the nearest, so a film's different bonds can give much the same products. In a silicate X may have no second Si, so that the reaction there cuts no bridge between two Si. These reactions missed our thin check against measurements: the lowest energies of reaction were about 1.1 eV (530%) too low, the measured ones lay between our lowest and typical ones, and one of three orders was wrong. In small molecules all four functionals put such tops about 0.2 eV (15%) under CCSD(T)'s, so their agreement doesn't bound the error. A typical value is also unsure by about 0.2 eV (11 to 27%), from the choice of bonds. In films with a metal, a harder search moved values by up to 0.4 eV (about half their size), and a large molecule's typical ones by far more."], "members": [{"member": "amorphous CaMgSi₂O₆", "note": "Of the 5 bonds studied, the molecule falls apart from a start with the bond already open at 1. The lowest start from which it falls apart lies about 0.6 eV under the free gas, in r²SCAN+rVV10. M and X stay bonded. With the gas taken from the path's start, the film relaxes to a form 0.53 eV over its first, so energies over the bare film may be too high by as much, and the barrier off by as much.", "r²SCAN+rVV10": -0.96, "r²SCAN": -0.71, "rev-vdW-DF2": -0.9, "PBE0-D3(BJ)": -0.83}, {"member": "amorphous MgAl₂O₄", "note": "Of the 6 bonds studied, the molecule falls apart with no barrier once it's put there at 1. The lowest start with no barrier lies about 0.2 eV under the free gas, in r²SCAN+rVV10.", "r²SCAN+rVV10": -0.33, "r²SCAN": -0.05, "rev-vdW-DF2": -0.31, "PBE0-D3(BJ)": -0.17}, {"member": "amorphous MgSiO₃", "note": "Of the 5 bonds studied, the molecule falls apart from a start with the bond already open at 1 and gives products that would hardly last at 1. The lowest start from which it falls apart lies about 0.6 eV over the free gas, in r²SCAN+rVV10. M and X stay bonded.", "r²SCAN+rVV10": -0.87, "r²SCAN": -0.63, "rev-vdW-DF2": -0.82, "PBE0-D3(BJ)": -0.75}], "agreement": {"margin": 0.1, "all methods": {"on_each_member's_sign": {"agree": 2, "disagree": 0, "too_close_to_tell": 1}, "on_each_pair's_order": {"agree": 2, "disagree": 0, "too_close_to_tell": 1}}, "r²SCAN against r²SCAN+rVV10": {"on_each_member's_sign": {"agree": 2, "disagree": 0, "too_close_to_tell": 1}, "on_each_pair's_order": {"agree": 2, "disagree": 0, "too_close_to_tell": 1}, "mean_difference": 0.257, "mean_absolute_difference_as_percent_of_the_mean_size": 35.6, "mean_absolute_difference_in_changes_between_members_as_percent_of_their_mean_size": 6.3}, "rev-vdW-DF2 against r²SCAN+rVV10": {"on_each_member's_sign": {"agree": 3, "disagree": 0}, "on_each_pair's_order": {"agree": 2, "disagree": 0, "too_close_to_tell": 1}, "mean_difference": 0.0433, "mean_absolute_difference_as_percent_of_the_mean_size": 6.0, "mean_absolute_difference_in_changes_between_members_as_percent_of_their_mean_size": 6.3}, "PBE0-D3(BJ) against r²SCAN+rVV10": {"on_each_member's_sign": {"agree": 3, "disagree": 0}, "on_each_pair's_order": {"agree": 2, "disagree": 0, "too_close_to_tell": 1}, "mean_difference": 0.137, "mean_absolute_difference_as_percent_of_the_mean_size": 19.0, "mean_absolute_difference_in_changes_between_members_as_percent_of_their_mean_size": 6.3}}}, {"quantity": "the barrier at the bond with the lowest top, in eV", "methods_and_checks": ["Plane-wave PAW DFT in VASP 6.6.1, at Γ, in periodic amorphous cells with no surface, which a learned potential quenched or annealed and DFT relaxed. The learned potential PET-MAD searched the bonds, and r²SCAN+rVV10 repeated a few. The other methods are single points at its structures. A molecule H–Y splits across a bond M–X, to give M–Y and X–H. It reacts, with no second one to help it, and energies have no zero-point term. A top is a path's highest saddle, and its barrier counts from the lowest minimum found before it, inside the film. A lowest value is among the few bonds that DFT repeated, and a typical one is a mean over about three near the potential's median. Energies over the free gas include the strain of making room in a cell of fixed volume, which a surface would spare, and which can outweigh the bonds' own energies in a dense film or for a large molecule. At a metal, Y usually ends among several cations, of which M is only one and needn't be the nearest, so a film's different bonds can give much the same products. In a silicate X may have no second Si, so that the reaction there cuts no bridge between two Si. These reactions missed our thin check against measurements: the lowest energies of reaction were about 1.1 eV (530%) too low, the measured ones lay between our lowest and typical ones, and one of three orders was wrong. In small molecules all four functionals put such tops about 0.2 eV (15%) under CCSD(T)'s, so their agreement doesn't bound the error. A typical value is also unsure by about 0.2 eV (11 to 27%), from the choice of bonds. In films with a metal, a harder search moved values by up to 0.4 eV (about half their size), and a large molecule's typical ones by far more."], "members": [{"member": "amorphous CaMgSi₂O₆", "note": "Of the 5 bonds studied, the molecule falls apart from a start with the bond already open at 1. M and X stay bonded. With the gas taken from the path's start, the film relaxes to a form 0.53 eV over its first, so energies over the bare film may be too high by as much, and the barrier off by as much.", "r²SCAN+rVV10": 0.32, "r²SCAN": 0.32, "rev-vdW-DF2": 0.29, "PBE0-D3(BJ)": 0.35}, {"member": "amorphous MgAl₂O₄", "note": "Of the 6 bonds studied, the molecule falls apart with no barrier once it's put there at 1.", "r²SCAN+rVV10": 0.02, "r²SCAN": 0.02, "rev-vdW-DF2": -0.01, "PBE0-D3(BJ)": 0.04}, {"member": "amorphous MgSiO₃", "note": "Of the 5 bonds studied, the molecule falls apart from a start with the bond already open at 1 and gives products that would hardly last at 1. M and X stay bonded.", "r²SCAN+rVV10": 0.58, "r²SCAN": 0.6, "rev-vdW-DF2": 0.5, "PBE0-D3(BJ)": 0.61}], "agreement": {"margin": 0.1, "all methods": {"on_each_member's_sign": {"agree": 2, "disagree": 0, "too_close_to_tell": 1}, "on_each_pair's_order": {"agree": 3, "disagree": 0}}, "r²SCAN against r²SCAN+rVV10": {"on_each_member's_sign": {"agree": 2, "disagree": 0, "too_close_to_tell": 1}, "on_each_pair's_order": {"agree": 3, "disagree": 0}, "mean_difference": 0.00667, "mean_absolute_difference_as_percent_of_the_mean_size": 2.2, "mean_absolute_difference_in_changes_between_members_as_percent_of_their_mean_size": 3.6}, "rev-vdW-DF2 against r²SCAN+rVV10": {"on_each_member's_sign": {"agree": 2, "disagree": 0, "too_close_to_tell": 1}, "on_each_pair's_order": {"agree": 3, "disagree": 0}, "mean_difference": -0.0467, "mean_absolute_difference_as_percent_of_the_mean_size": 15.2, "mean_absolute_difference_in_changes_between_members_as_percent_of_their_mean_size": 8.9}, "PBE0-D3(BJ) against r²SCAN+rVV10": {"on_each_member's_sign": {"agree": 2, "disagree": 0, "too_close_to_tell": 1}, "on_each_pair's_order": {"agree": 3, "disagree": 0}, "mean_difference": 0.0267, "mean_absolute_difference_as_percent_of_the_mean_size": 8.7, "mean_absolute_difference_in_changes_between_members_as_percent_of_their_mean_size": 1.8}}}, {"quantity": "the lowest energy of reaction, in eV", "methods_and_checks": ["Plane-wave PAW DFT in VASP 6.6.1, at Γ, in periodic amorphous cells with no surface, which a learned potential quenched or annealed and DFT relaxed. The learned potential PET-MAD searched the bonds, and r²SCAN+rVV10 repeated a few. The other methods are single points at its structures. A molecule H–Y splits across a bond M–X, to give M–Y and X–H. It reacts, with no second one to help it, and energies have no zero-point term. A top is a path's highest saddle, and its barrier counts from the lowest minimum found before it, inside the film. A lowest value is among the few bonds that DFT repeated, and a typical one is a mean over about three near the potential's median. Energies over the free gas include the strain of making room in a cell of fixed volume, which a surface would spare, and which can outweigh the bonds' own energies in a dense film or for a large molecule. At a metal, Y usually ends among several cations, of which M is only one and needn't be the nearest, so a film's different bonds can give much the same products. In a silicate X may have no second Si, so that the reaction there cuts no bridge between two Si. These reactions missed our thin check against measurements: the lowest energies of reaction were about 1.1 eV (530%) too low, the measured ones lay between our lowest and typical ones, and one of three orders was wrong. In small molecules all four functionals put such tops about 0.2 eV (15%) under CCSD(T)'s, so their agreement doesn't bound the error. A typical value is also unsure by about 0.2 eV (11 to 27%), from the choice of bonds. In films with a metal, a harder search moved values by up to 0.4 eV (about half their size), and a large molecule's typical ones by far more."], "members": [{"member": "amorphous CaMgSi₂O₆", "note": "M and X stay bonded. With the gas taken from the path's start, the film relaxes to a form 0.53 eV over its first, so energies over the bare film may be too high by as much, and the barrier off by as much.", "r²SCAN+rVV10": -1.21, "r²SCAN": -0.96, "rev-vdW-DF2": -1.13, "PBE0-D3(BJ)": -1.12}, {"member": "amorphous MgAl₂O₄", "note": "With the gas taken from the path's start, the film relaxes to a form 0.34 eV over its first, so energies over the bare film may be too high by as much, and the barrier off by as much.", "r²SCAN+rVV10": -1.0, "r²SCAN": -0.73, "rev-vdW-DF2": -0.88, "PBE0-D3(BJ)": -0.87}, {"member": "amorphous MgSiO₃", "note": "M and X stay bonded.", "r²SCAN+rVV10": -1.14, "r²SCAN": -0.93, "rev-vdW-DF2": -0.83, "PBE0-D3(BJ)": -1.13}], "agreement": {"margin": 0.1, "all methods": {"on_each_member's_sign": {"agree": 3, "disagree": 0}, "on_each_pair's_order": {"agree": 1, "disagree": 0, "too_close_to_tell": 2}}, "r²SCAN against r²SCAN+rVV10": {"on_each_member's_sign": {"agree": 3, "disagree": 0}, "on_each_pair's_order": {"agree": 2, "disagree": 0, "too_close_to_tell": 1}, "mean_difference": 0.243, "mean_absolute_difference_as_percent_of_the_mean_size": 21.8, "mean_absolute_difference_in_changes_between_members_as_percent_of_their_mean_size": 28.6}, "rev-vdW-DF2 against r²SCAN+rVV10": {"on_each_member's_sign": {"agree": 3, "disagree": 0}, "on_each_pair's_order": {"agree": 1, "disagree": 0, "too_close_to_tell": 2}, "mean_difference": 0.17, "mean_absolute_difference_as_percent_of_the_mean_size": 15.2, "mean_absolute_difference_in_changes_between_members_as_percent_of_their_mean_size": 109.5}, "PBE0-D3(BJ) against r²SCAN+rVV10": {"on_each_member's_sign": {"agree": 3, "disagree": 0}, "on_each_pair's_order": {"agree": 2, "disagree": 0, "too_close_to_tell": 1}, "mean_difference": 0.0767, "mean_absolute_difference_as_percent_of_the_mean_size": 6.9, "mean_absolute_difference_in_changes_between_members_as_percent_of_their_mean_size": 57.1}}}, {"quantity": "a typical top over the free gas, in eV", "methods_and_checks": ["Plane-wave PAW DFT in VASP 6.6.1, at Γ, in periodic amorphous cells with no surface, which a learned potential quenched or annealed and DFT relaxed. The learned potential PET-MAD searched the bonds, and r²SCAN+rVV10 repeated a few. The other methods are single points at its structures. A molecule H–Y splits across a bond M–X, to give M–Y and X–H. It reacts, with no second one to help it, and energies have no zero-point term. A top is a path's highest saddle, and its barrier counts from the lowest minimum found before it, inside the film. A lowest value is among the few bonds that DFT repeated, and a typical one is a mean over about three near the potential's median. Energies over the free gas include the strain of making room in a cell of fixed volume, which a surface would spare, and which can outweigh the bonds' own energies in a dense film or for a large molecule. At a metal, Y usually ends among several cations, of which M is only one and needn't be the nearest, so a film's different bonds can give much the same products. In a silicate X may have no second Si, so that the reaction there cuts no bridge between two Si. These reactions missed our thin check against measurements: the lowest energies of reaction were about 1.1 eV (530%) too low, the measured ones lay between our lowest and typical ones, and one of three orders was wrong. In small molecules all four functionals put such tops about 0.2 eV (15%) under CCSD(T)'s, so their agreement doesn't bound the error. A typical value is also unsure by about 0.2 eV (11 to 27%), from the choice of bonds. In films with a metal, a harder search moved values by up to 0.4 eV (about half their size), and a large molecule's typical ones by far more."], "members": [{"member": "amorphous CaMgSi₂O₆", "note": "It's over 3 bonds. M and X stay bonded at 3 of them.", "r²SCAN+rVV10": 0.78, "r²SCAN": 1.0, "rev-vdW-DF2": 1.05, "PBE0-D3(BJ)": 0.85}, {"member": "amorphous MgAl₂O₄", "note": "It's over 3 bonds. M and X stay bonded at 1 of them.", "r²SCAN+rVV10": 1.03, "r²SCAN": 1.26, "rev-vdW-DF2": 1.38, "PBE0-D3(BJ)": 1.01}, {"member": "amorphous MgSiO₃", "note": "It's over 2 bonds. The potential found a path of this reaction's own at only 14 of 24 random bonds. Of the 3 typical bonds studied, the molecule falls apart from a start with the bond already open at 1. M and X stay bonded at 1 of them. A doubt at one of them: With the final settings the products lie 0.01 eV under the top, so they would hardly last, and this top doesn't count as the lowest.", "r²SCAN+rVV10": 0.64, "r²SCAN": 0.9, "rev-vdW-DF2": 0.75, "PBE0-D3(BJ)": 0.77}], "agreement": {"margin": 0.1, "all methods": {"on_each_member's_sign": {"agree": 3, "disagree": 0}, "on_each_pair's_order": {"agree": 2, "disagree": 0, "too_close_to_tell": 1}}, "r²SCAN against r²SCAN+rVV10": {"on_each_member's_sign": {"agree": 3, "disagree": 0}, "on_each_pair's_order": {"agree": 2, "disagree": 0, "too_close_to_tell": 1}, "mean_difference": 0.237, "mean_absolute_difference_as_percent_of_the_mean_size": 29.0, "mean_absolute_difference_in_changes_between_members_as_percent_of_their_mean_size": 10.3}, "rev-vdW-DF2 against r²SCAN+rVV10": {"on_each_member's_sign": {"agree": 3, "disagree": 0}, "on_each_pair's_order": {"agree": 3, "disagree": 0}, "mean_difference": 0.243, "mean_absolute_difference_as_percent_of_the_mean_size": 29.8, "mean_absolute_difference_in_changes_between_members_as_percent_of_their_mean_size": 61.5}, "PBE0-D3(BJ) against r²SCAN+rVV10": {"on_each_member's_sign": {"agree": 3, "disagree": 0}, "on_each_pair's_order": {"agree": 2, "disagree": 0, "too_close_to_tell": 1}, "mean_difference": 0.06, "mean_absolute_difference_as_percent_of_the_mean_size": 9.0, "mean_absolute_difference_in_changes_between_members_as_percent_of_their_mean_size": 38.5}}}, {"quantity": "a typical energy of reaction, in eV", "methods_and_checks": ["Plane-wave PAW DFT in VASP 6.6.1, at Γ, in periodic amorphous cells with no surface, which a learned potential quenched or annealed and DFT relaxed. The learned potential PET-MAD searched the bonds, and r²SCAN+rVV10 repeated a few. The other methods are single points at its structures. A molecule H–Y splits across a bond M–X, to give M–Y and X–H. It reacts, with no second one to help it, and energies have no zero-point term. A top is a path's highest saddle, and its barrier counts from the lowest minimum found before it, inside the film. A lowest value is among the few bonds that DFT repeated, and a typical one is a mean over about three near the potential's median. Energies over the free gas include the strain of making room in a cell of fixed volume, which a surface would spare, and which can outweigh the bonds' own energies in a dense film or for a large molecule. At a metal, Y usually ends among several cations, of which M is only one and needn't be the nearest, so a film's different bonds can give much the same products. In a silicate X may have no second Si, so that the reaction there cuts no bridge between two Si. These reactions missed our thin check against measurements: the lowest energies of reaction were about 1.1 eV (530%) too low, the measured ones lay between our lowest and typical ones, and one of three orders was wrong. In small molecules all four functionals put such tops about 0.2 eV (15%) under CCSD(T)'s, so their agreement doesn't bound the error. A typical value is also unsure by about 0.2 eV (11 to 27%), from the choice of bonds. In films with a metal, a harder search moved values by up to 0.4 eV (about half their size), and a large molecule's typical ones by far more."], "members": [{"member": "amorphous CaMgSi₂O₆", "note": "It's over 3 bonds. M and X stay bonded at 3 of them.", "r²SCAN+rVV10": 0.49, "r²SCAN": 0.72, "rev-vdW-DF2": 0.73, "PBE0-D3(BJ)": 0.58}, {"member": "amorphous MgAl₂O₄", "note": "It's over 3 bonds. M and X stay bonded at 1 of them.", "r²SCAN+rVV10": 0.53, "r²SCAN": 0.76, "rev-vdW-DF2": 0.92, "PBE0-D3(BJ)": 0.51}, {"member": "amorphous MgSiO₃", "note": "It's over 3 bonds. The potential found a path of this reaction's own at only 14 of 24 random bonds. M and X stay bonded at 1 of them. A doubt at one of them: With the final settings the products lie 0.01 eV under the top, so they would hardly last, and this top doesn't count as the lowest.", "r²SCAN+rVV10": 0.45, "r²SCAN": 0.7, "rev-vdW-DF2": 0.64, "PBE0-D3(BJ)": 0.54}], "agreement": {"margin": 0.1, "all methods": {"on_each_member's_sign": {"agree": 3, "disagree": 0}, "on_each_pair's_order": {"agree": 0, "disagree": 0, "too_close_to_tell": 3}}, "r²SCAN against r²SCAN+rVV10": {"on_each_member's_sign": {"agree": 3, "disagree": 0}, "on_each_pair's_order": {"agree": 0, "disagree": 0, "too_close_to_tell": 3}, "mean_difference": 0.237, "mean_absolute_difference_as_percent_of_the_mean_size": 48.3, "mean_absolute_difference_in_changes_between_members_as_percent_of_their_mean_size": null}, "rev-vdW-DF2 against r²SCAN+rVV10": {"on_each_member's_sign": {"agree": 3, "disagree": 0}, "on_each_pair's_order": {"agree": 0, "disagree": 0, "too_close_to_tell": 3}, "mean_difference": 0.273, "mean_absolute_difference_as_percent_of_the_mean_size": 55.8, "mean_absolute_difference_in_changes_between_members_as_percent_of_their_mean_size": null}, "PBE0-D3(BJ) against r²SCAN+rVV10": {"on_each_member's_sign": {"agree": 3, "disagree": 0}, "on_each_pair's_order": {"agree": 0, "disagree": 0, "too_close_to_tell": 3}, "mean_difference": 0.0533, "mean_absolute_difference_as_percent_of_the_mean_size": 13.6, "mean_absolute_difference_in_changes_between_members_as_percent_of_their_mean_size": null}}}]}